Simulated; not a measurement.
{"formula": "CuAg4Ga4", "space_group": "I4/mmm", "property": "orbital make-up of the electronic states", "method": {"name": "r²SCAN, with Löwdin's projections of the states", "program": "our DFT code", "known_error": "In our tests on 61 crystals, our DFT code and VASP agreed within 0.05 eV on a centre and 1 point on a share nine times in ten, but another choice of orbitals often changes a share by 10 to 60% of itself, and typically moves a centre by 0.1 eV, or by 0.3 for an early metal's d and 0.7 for a metal's p."}, "notes": ["Our DFT code projects the states on free atoms' orbitals, made orthogonal by Löwdin's method, and our own script averages over energy, so counts and shares are approximate.", "A shell's centre is the mean energy of the middle 80% of its filled states, over all its element's atoms, and its marks are the means around their 10% and 90% points. Its count includes its share of the bonds, so a formally empty shell has one too.", "Energies are from the Fermi level, and states are counted down to −12 eV, or −17 for Ga 4s and Ga 4p. A shell may have gaps between its marks, so its centre is a mean and needn't be a level. Weight in a distant band can pull a mark far out, and the centre too.", "Densities of states are of both spins, and are converged to about 5%, except beside narrow peaks and in dips. Those at the Fermi level are averaged over about 0.1 eV, so beside a steep edge they take in its tail.", "The rest of the states lies in shells that aren't named, such as most elements' outer s, or in no orbital, as between the atoms. Most metals' empty p shells aren't projected on, so their neighbours' counts and shares take in part of that weight."], "values": {"filled_shells": {"Cu 3d": {"electrons_per_atom": 9.8, "centre_eV": -2.84, "lower_mark_eV": -3.9, "upper_mark_eV": -2.2}, "Ag 4d": {"electrons_per_atom": 9.8, "centre_eV": -5.42, "lower_mark_eV": -6.6, "upper_mark_eV": -4.0}, "Ga 4s": {"electrons_per_atom": 1.3, "centre_eV": -6.08, "lower_mark_eV": -10.1, "upper_mark_eV": -1.1}, "Ga 4p": {"electrons_per_atom": 2.3, "centre_eV": -4.09, "lower_mark_eV": -8.5, "upper_mark_eV": -0.7}}, "states_at_the_fermi_level_per_eV_per_atom": 0.28, "mean_states_per_eV_per_atom_in_ranges_from_the_fermi_level": {"−1.5 to 0 eV": 0.3, "−0.3 to 0 eV": 0.29, "0 to 0.3 eV": 0.25, "0 to 1.5 eV": 0.29}, "shares_at_the_fermi_level_percent": {"Ga 4p": 51, "Ga 4s": 19, "Ag 4d": 9, "Cu 3d": 4, "the rest": 17}, "states_at_the_fermi_level_per_eV_per_atom_of_its_element": {"Cu 3d": 0.096, "Ag 4d": 0.059, "Ga 4s": 0.12, "Ga 4p": 0.32}}, "structure": {"cell": {"a": 8.601, "c": 3.955}, "sites": [["Cu", "2a", 0, 0, 0], ["Ag", "8h", 0.3363, 0.3363, 0], ["Ga", "8i", 0.3308, 0, 0]], "relaxed_in": "r²SCAN", "starting_structure": "a calculated one from the Alexandria database"}, "ground_state": {"method": "r²SCAN", "program": "our DFT code", "energy_above_hull_meV_per_atom": 107, "magnetic_order": "none"}, "notes_on_the_results": {"notes": ["Within 1.5 eV of the Fermi level the density of states, per eV and atom and averaged over about 0.1 eV, is highest (0.38) at +1.05 eV. Within 1.5 eV of the Fermi level it is lowest (0.24) at +0.25 eV."]}, "run_times": {"this_property": ["Our DFT code, r²SCAN single point with density of states (9 atoms, 10×10×10 k-mesh, 18×18×18 k-mesh for the density of states): 18 s on 16 vCPUs (AMD EPYC)."]}}